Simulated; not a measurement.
{"formula": "Cs3Ac2NpSe6", "space_group": "C2/m", "property": "band gap", "method": {"name": "HSE06, without phonons or spin–orbit coupling", "program": "dft", "known_error": "We have no test on such magnets, and in our tests on four magnetic dioxides of actinides HSE06 missed the measured gap by 0.3 eV on average."}, "notes": ["Whether the gap is direct is judged in the zone of the magnetic cell, which is twice as large as the crystal's primitive cell and folds its bands.", "Spin–orbit coupling, which is left out, splits a partly filled f shell, and may change this gap markedly.", "The remaining notes are on the crystal's structure and ground state.", "A partly filled 5f shell has several states in r²SCAN, and a calculation can end in one that is up to 0.1 eV per atom above the lowest, with another gap and another ranking of the magnetic orders.", "The ground state's moments on neptunium are the spins alone, without the orbital moments that spin–orbit coupling brings. The real moments on neptunium, and their order, may be quite different, or they may vanish.", "r²SCAN puts the filled 5f levels of neptunium too high and the empty ones too low, so the real gap may be much wider than r²SCAN's.", "r²SCAN+rVV10 can choose the wrong magnetic order, or give one to a crystal that really has none."], "caution": "The crystal's structure or ground state is in some doubt; see the notes after the results.", "structure": {"cell": {"a": 7.821, "b": 13.545, "c": 8.738, "beta": 107.34}, "sites": [["Cs", "2a", 0, 0, 0], ["Cs", "4g", 0, 0.3309, 0], ["Ac", "4h", 0, 0.1663, 0.5], ["Np", "2d", 0, 0.5, 0.5], ["Se", "4i", 0.2448, 0, 0.6969], ["Se", "8j", 0.2257, 0.3397, 0.6955]], "relaxed_in": "r²SCAN+rVV10", "starting_structure": "a calculated one from the Alexandria database"}, "values": {"band_gap_eV": 2.29, "gap_type": "indirect", "least_direct_gap_eV": 2.34, "band_gap_with_spin_orbit_eV": null}, "ground_state": {"method": "r²SCAN+rVV10", "program": "dft", "energy_above_hull_meV_per_atom": 6, "band_gap_eV": 1.32, "band_gap_with_spin_orbit_eV": 1.05, "magnetic_order": "antiferromagnetic"}, "notes_on_the_results": {"notes": ["HSE06 with spin–orbit coupling isn't set up here for magnets. The change that the coupling makes in r²SCAN+rVV10 would leave a gap of 2.02 eV, but what it does to this partly filled shell there needn't hold in HSE06.", "The remaining notes are on the crystal's structure and ground state.", "The ground state's band edges weren't searched for again with spin–orbit coupling, so its gap with that may be too wide."]}, "run_times": {"this_property": ["HSE06 single point with band energies, 2 runs (24 atoms, 6 k-points, bands at 3 k-points, spin-polarised): 41 to 92 min each on 32 vCPUs (Intel Xeon).", "PBEsol+U single point, 2 runs (24 atoms, 4 k-points, spin-polarised): 2.0 to 11 min each on 4 vCPUs (Intel Xeon).", "PBEsol+U search for the lowest filling of the orbitals (24 atoms, 4 k-points, spin-polarised, light settings): 4.8 min on 16 vCPUs (Intel Xeon).", "Together these used 73 vCPU-hours."]}}